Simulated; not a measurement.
{"formula": "LaIrPtGa2", "space_group": "P4/nmm", "property": "plasma frequency and Fermi velocity", "method": {"name": "r²SCAN", "program": "The DFT code and BoltzTraP2 26.3.1", "known_error": "In our tests on 28 metals, its plasma frequencies missed the measured ones by 13% in the median and were mostly too high, most of all in the magnets Fe and FeSn, at 1.7 and 2.6 times the measured."}, "notes": ["BoltzTraP2 interpolated the bands from 126 irreducible k-points. The sums over the Fermi surface are at 300 K, without spin–orbit coupling. The plasma frequency is Drude's, unscreened. All electrons are taken to have one mean free path λ, which isn't calculated. Correlations that make electrons heavier are left out."], "structure": {"origin_choice": 2, "cell": {"a": 4.343, "c": 10.17}, "sites": [["La", "2c", 0.25, 0.25, 0.2392], ["Ir", "2a", 0.75, 0.25, 0], ["Pt", "2c", 0.25, 0.25, 0.6308], ["Ga", "2b", 0.75, 0.25, 0.5], ["Ga", "2c", 0.25, 0.25, 0.8782]], "relaxed_in": "r²SCAN", "starting_structure": "a calculated one from the Open Quantum Materials Database"}, "values": {"plasma_frequency_eV": 3.95, "rms_fermi_velocity_1e5_m_per_s": 4.9, "resistivity_times_mean_free_path_1e-16_ohm_m2": 16.6, "lowest_plasma_frequency_eV": 3.28, "highest_plasma_frequency_eV": 4.25, "resistivity_times_mean_free_path_along_best_axis_1e-16_ohm_m2": 14.2, "resistivity_times_mean_free_path_along_worst_axis_1e-16_ohm_m2": 24.8}, "ground_state": {"method": "r²SCAN", "program": "dft", "energy_above_hull_meV_per_atom": 0, "magnetic_order": "none"}, "notes_on_the_results": {"notes": ["The plasma frequency is 4.25 eV in the ab plane and 3.28 along c, with a root mean square of 3.95. On their own k-mesh, these sums have 0.48 states per eV and atom at the Fermi level.", "The resistivity times λ is 14.2 × 10⁻¹⁶ Ω m² in the ab plane and 24.8 along c, with a harmonic mean of 16.6."]}, "run_times": {"this_property": ["r²SCAN single point with band energies (10 atoms, 256 k-points, bands at 50 k-points): 22 s on 4 vCPUs (AMD EPYC).", "r²SCAN single point with band energies, 2 runs (10 atoms, 256 k-points): 12 s (bands at 126 k-points) and 16 s (bands at 320 k-points) on 16 vCPUs (AMD EPYC).", "BoltzTraP2, band interpolation and Boltzmann transport, 2 runs (10 atoms, 9 bands): 5 s (50 irreducible k-points) and 5 s (126 irreducible k-points) on 4 vCPUs (AMD EPYC).", "Together these used 9.6 vCPU-minutes."]}}